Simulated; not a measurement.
{"formula": "SnO2", "space_group": "P4_2/mnm", "property": "point defect", "of": {"defect": "Se on O's site"}, "method": {"name": "DD-RSH-CAM supercell at one k-point, with the atoms relaxed from where r²SCAN left them after a search in PBEsol, and corrected for its size, with r²SCAN's changes of energy in a larger supercell of 144 atoms", "program": "VASP 6.6.1, with our DFT code for the band gap and the permittivities, and pydefect 0.10.1 for the correction", "known_error": "This sort of defect wasn't checked systematically, but donors' levels deeper than 0.1 eV were 0.4 eV from measured ones on average, and anion vacancies' 0.2 eV; those tests had no larger supercell and no relaxation in the hybrid. This method failed a later check on impurities of many sorts, though it would have passed without the cases in Ge. It missed 6 of 24 measured levels, and we allowed at most a fifth. With each missed one put at a band edge, it was off by 19% of the gap on average, and a guess of mid-gap by 28%. That leaves out 82 more, which it hadn't settled or hadn't been run for. Of the 17 in hosts other than Ge it missed 3, and was off by 14%, against that guess's 25%."}, "notes": ["Charges from +4 to −2 were calculated, in a supercell of 72 atoms whose images lie 9.5 Å apart. There, at one mean-value k-point, away from Γ, VASP relaxed 29 defect structures with PBEsol, and then, with r²SCAN, the best at each charge that the defect held. A relaxation stops, often at its first step in the second functional, once it is predicted to gain under 4 meV more in the first or 8 meV in the second, and that gain is counted. One that runs out of steps may have up to 50 meV left. The size correction (after Kumagai and Oba) uses a static permittivity of 9.6 to 11.9 by axis.", "No charge more positive than +4 was calculated, though it may reach one, so a level may be missing. An electron that might trap itself beside it wasn't sought. Only the nearest neighbours are listed, so longer bonds may be left out.", "In our tests on nine oxides of Zn, Cd or main-group metals, DD-RSH-CAM's gap was always wider than the measured one, by 0.7 eV on average. So this gap may be too wide, and levels may lie nearer one edge or both than is given.", "The remaining notes are on the crystal's structure and ground state.", "The gap of an oxide of Zn, Cd, In or tetravalent Sn in r²SCAN is often half the real one."], "caution": "Some of these results are doubtful; see the notes after them.", "structure": {"cell": {"a": 4.76, "c": 3.201}, "sites": [["Sn", "2a", 0, 0, 0], ["O", "4f", 0.3059, 0.3059, 0]], "relaxed_in": "r²SCAN", "starting_structure": "a measured one from the Crystallography Open Database"}, "values": {"host_band_gap_eV": 4.15, "stable_charges": null, "transition_levels": [{"charges": "+4/0", "above_valence_band_eV": null, "below_conduction_band_eV": null}]}, "ground_state": {"method": "r²SCAN", "program": "our DFT code", "energy_above_hull_meV_per_atom": 0, "magnetic_order": "none"}, "notes_on_the_results": {"notes": ["VASP then relaxed the perfect cell and five of the defect's structures in DD-RSH-CAM, on the same lattice. The perfect cell's atoms moved by up to 0.01 Å, which gained 0.01 eV, and the defect's structures were given the same moves beforehand. The valence-band top is the perfect cell's highest level, moved by r²SCAN's step from its k-point to the true top. The gap of 4.15 eV is DD-RSH-CAM's by our DFT code on r²SCAN's structure, plus the 0.01 eV by which relaxing widened it at the cell's k-point. These values leave out spin–orbit coupling, which hardly changes the ground state's gap. DD-RSH-CAM's share of exact exchange falls from 100% at short range to 24% at long range, which is the inverse of the crystal's electronic permittivity, and is half way between at 0.3 Å.", "The study in r²SCAN has these doubts. The closed shell at a charge of +2 came out unstable beside a stable open one, from whose structure it wasn't started. So a lower form or spin of it may have been missed, and its energy and levels aren't settled. That charge may be the lowest in mid-gap, so the energy there isn't settled. The hybrid started only from its structures, so a level beside a charge of +2 isn't settled here either.", "With r²SCAN, VASP also relaxed the states that are stable or nearly so in a larger supercell, of 144 atoms whose images lie 13.5 Å apart, and corrected them likewise. That changed their energies by −0.01 eV at +4, −0.09 eV at +3, −0.09 eV at +2, −0.08 eV at +1 and −0.02 eV at 0. DD-RSH-CAM wasn't run in that cell, and its energies at those charges are given the same changes.", "As the Fermi level rises through the gap, the defect's charge seems to go from +4 to 0. (+4/0) isn't settled, and came out 2.44 eV above the valence-band top and 1.71 eV below the conduction-band bottom. It takes more than one electron at once (negative U), and there the charge +3 lies 0.41 eV higher, +2 lies 0.26 eV higher and +1 lies 0.15 eV higher. No negative state was found to be stable in the gap.", "Counting from the valence-band top, the study from r²SCAN's energies, in HSE06's gap of 2.8 eV, has (+4/+1) at 1.39 eV; (+1/0) at 1.48 eV. That puts (+4/+1) 1.45 eV and (+1/0) 1.36 eV below HSE06's conduction-band bottom. Not all of that study's levels are settled.", "At a charge of 0, it has 3 Sn at 2.41 Å and 5 O at 2.78 to 2.87 Å, where O had 3 Sn at 2.06 Å and 5 O at 2.60 to 2.92 Å, and lies 0.6 Å off the site. At a charge of +4, it has 2 O at 1.74 Å, where O had 3 Sn at 2.06 Å (of which 3 Sn are now 2.56 to 3.27 Å away), and lies 1.4 Å off the site, and one Sn atom has moved 1.5 Å away from the defect's site.", "At a charge of +2 it can rearrange, but the best such structure that was found misses being stable by 0.26 eV where it comes nearest: it has 1 O at 1.80 Å, where O had 3 Sn at 2.06 Å (of which 3 Sn are now 2.44 to 2.57 Å away), and lies 0.9 Å off the site, and one O atom has moved 0.8 Å towards the defect's site.", "The defect's own relaxation in DD-RSH-CAM gained 0.15 eV at +4, 0.12 eV at +3, 0.16 eV at +2, 0.10 eV at +1 and 0.04 eV at 0.", "The following capture's numbers are only for information, and aren't settled, since one of its two states isn't counted as stable. At a charge of 0 the defect can capture a hole from the valence-band top, which frees 2.29 eV. The atoms then move, by 3.0 amu^½ Å in mass-weighted distance, and give 0.85 eV to phonons, so the emission peaks at 1.44 eV. Of that relaxation, 0.32 eV is the correction for the cell's size, mostly for the ions' polarisation beyond it. The motion and its forces are only those within the cell. By the forces that set off that motion, the phonons' mean energy is 54 meV, and so the Huang–Rhys factor is 16. That makes the band 0.50 eV wide at half its height in the cold, and 0.57 eV at 300 K. The two states' parabolas cross 0.61 eV up, which is the classical barrier to capture without light. Any error in DD-RSH-CAM's gap passes into these energies. This capture is at the level (+1/0), 2.29 eV above the valence-band top and 1.86 eV below the conduction-band bottom. That isn't among the levels above, since the state at a charge of +1 misses being stable by 0.15 eV where it comes nearest. In that state, with one unpaired electron and 66% of the atoms' spin on one Se, it has 3 Sn at 2.41 to 2.46 Å and 5 O at 2.83 Å, where O had 3 Sn at 2.06 Å and 5 O at 2.60 to 2.92 Å, and lies 0.4 Å off the site.", "This defect has settled charges or levels only in r²SCAN, so no other functional confirms them."]}, "run_times": {"this_property": ["Our DFT code, r²SCAN DFPT permittivity and Born charges with their ground state (6 atoms, 192 k-points, further k-points of its own for the field's response): 23 s on 4 vCPUs (Intel Xeon 6975P-C).", "Our DFT code, RPA@r²SCAN dielectric matrix at one q-point with its ground state (6 atoms, 8 k-points, 651 empty bands, 150 eV screening cutoff): 4 s on 4 vCPUs (AMD EPYC).", "Our DFT code, DD-RSH-CAM single point (6 atoms, 175 k-points): 8 s on 16 vCPUs (AMD EPYC).", "Our DFT code, r²SCAN single point (6 atoms, 175 k-points): 2 s on 4 vCPUs (AMD EPYC).", "Our DFT code, HSE06 single point (6 atoms, 175 k-points): 9 s on 16 vCPUs (AMD EPYC).", "Our DFT code, r²SCAN single point with band energies (6 atoms, 250 k-points, bands at 4 k-points): 5 s on 4 vCPUs (AMD EPYC).", "Our DFT code, r²SCAN DFPT Γ-point phonons, permittivity and Born charges with their ground state (6 atoms, 192 k-points, further k-points of its own for the field's response): 4 s on one H100 GPU.", "pydefect, finite-size charge corrections, 40 runs: 2 to 3 s each on 4 vCPUs, summing to 94 s.", "Its runs, timed or not, include those on the perfect crystal, and the semilocal search for the defect's structures."]}}